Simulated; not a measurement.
{"subject": "A step of wet etching: the Si–N bond of Si(OSiH₃)₃–NHSiH₃, attacked in water by F⁻ with NH₄⁺, with 3 further water molecules", "context": "The cluster is a free molecule that stands for one site of silicon oxynitride, with no lattice to hold it. The etchant is met in ammonium fluoride. Clusters and etchants are crossed systematically, so this needn't be a workable etch, and one step's rate isn't a film's etch rate.", "cluster_smiles": "[SiH3]O[Si:1](O[SiH3])(O[SiH3])[NH:2][SiH3]", "etchant_smiles": "[F-:3].[NH4+]", "numbered_atoms": "1 is the centre, 2 leaves it, and 3 or an atom like it attacks. Protons on N, O, S and halogens are free to move, so the names are of the starting forms.", "total_charge": 0, "method": {"search": "A learned potential (OrbMol-v2), with a correction for the solvent that we fitted to DFT, searched at random for the complexes, intermediates and saddles, with protons passing directly or by way of the other molecules. It kept only paths on which the named etchant breaks the named bond, though a water may bind the centre too, and which leave the cluster's other bonds whole. So an attack by another of the molecules, on another bond or on a capping group may be faster. Most of that search ran on a quicker network that we taught to copy the potential, which then refined the lowest. All structures are closed shells, so no path by way of radicals, or of the solid's own electrons and holes, was searched.", "structures_and_vibrations": "B3LYP-D4 in PySCF, in a C-PCM continuum of water with SMD's radii (but at least 2 Å for metals), then converged the lowest candidates, followed each saddle downhill to both its ends by relaxations in short steps, and gave the vibrations, by differences of its forces. Its basis is def2-SVP on H to F, and def2-TZVP on heavier atoms without the main groups' f functions, with diffuse functions on N, chalcogens and halogens. Every structure, vibration and energy here is from DFT or beyond. ", "energies": "Final energies are single points by PySCF, in the def2-TZVPD basis with density fitting, in SMD's continuum of water at 25 °C, with SMD18's radii for Br and I and at least 2 Å for each metal. Elements past Kr have def2's scalar-relativistic core potentials, and there is no other relativity, no spin–orbit coupling and no counterpoise correction. The second continuum is C-PCM, with 1.2 times the van der Waals radii (1.32 Å for H, and at least 2.4 Å for metals) and no surface tensions. The values in a vacuum are on the same structures. There most ions with two or more negative charges don't bind their last electrons, which only the basis holds in. CCSD(T) is a composite estimate of its basis limit in a vacuum, with ωB97M-V's solvation energy added: Hartree–Fock in quadruple zeta, MP2's correlation extrapolated from triple and quadruple zeta (both by PySCF), and Psi4's DLPNO-CCSD(T) less its local MP2 in triple zeta, with its normal cut-offs, but for a tight one on pairs and looser ones on triples. The bases are jun-cc-pV(n+d)Z for H, B to F and Al to Cl, cc-pwCVnZ for the d block, and aug-cc-pwCVnZ less its highest diffuse shell for the heavier p block, with core potentials from Cu on. The d block's outer cores and the heavier p block's d shells are correlated, and other cores are frozen. On 14 small reactions of ours, the local approximation was 0.014 eV (0.6% of their mean size) from canonical CCSD(T) on average, and at most 0.04 eV (3%), and bound every complex a little too weakly.", "charges_and_bond_orders": "Charges, Wiberg's bond orders (both in intrinsic atomic orbitals) and frontier levels are ωB97M-V's in SMD. Atoms are numbered by their lines in that point's own structure, and angles are in degrees.", "free_energies": "A free energy adds to each method's energy the zero-point and thermal terms of a rigid rotor and harmonic oscillator, with Grimme's free-rotor entropy for soft modes, at 1 mol/L. Each state is the lowest arrangement that was found for it, with no symmetry number or entropy of conformers, so values are for one bond. Changes of conformer and of hydrogen bonds, the moves of protons away from an intermediate's centre or within the reactants' and products' complexes, and a metal's uptake of water are all taken to be fast.", "barriers_and_rates": "The barrier is the largest rise in free energy along the path, from the separate reactants, their complex, or any intermediate that is reached before that rise's top. B3LYP-D4, with estimated thermal terms, judges which minima off the path are so reached. But where such a minimum seemed deep enough to raise the barrier, and its way in lay within about 30 kJ/mol of that top, ωB97M-V at 25 °C settles it for all methods. Every method's barrier is along the path that is lowest by ωB97M-V, which needn't be its own lowest. Rates are Eyring's, with no tunnelling or recrossing. The continuum is that of pure water at 25 °C at every temperature, which is a rough stand-in for a hot or concentrated bath, and its own entropy is counted in the energy. Bringing molecules together costs a gas's entropy here, so a barrier from the separate reactants probably grows too fast with temperature, by roughly 15 kJ/mol in 100 K, and these rates give no reliable activation energy."}, "known_errors": "These calculations missed their check against measurements, in every method. On 31 measured rates of molecules in water, ωB97M-V's barriers are 13 kJ/mol (17%) off on average, which is over a hundredfold in rate. It orders 49 of 53 clearly different pairs of molecules' rates rightly, but its differences are about as far off as the measured ones are large. Against 19 etch rates of Si, Ge and their compounds, each taken as one site's barrier, it's 27 kJ/mol (30%) off, and orders only 16 of 21 clear pairs rightly, so it doesn't predict selectivities. Its 22 activation energies are 30 kJ/mol (51%) too low on average. No molecule tested an oxidation, fluoride's attack on Si, or any bond of Si or Ge but Si–O, and nothing tested HfO₂, ZrO₂, a low-k film or any III–V compound but AlN. For Si–N bonds, ωB97M-V's barriers are 38 kJ/mol (40%) too low on average against six etch rates of silicon nitride, and they wrongly make it faster than silica in dilute HF. In our own tests, three new searches in place of the one, with an earlier and less thorough way of following them up, moved 102 barriers by 4 kJ/mol (6%) on average, 13 of them by over 10, and by at most 26. Converging and vibrating the structures again in a triple-zeta basis on every atom moved 21 smaller cases' barriers by 1.2 kJ/mol (1.4%) on average, and by at most 4. The forces leave out the grid's response. Adding it, on a finer grid, moved 34 structures' free energies by 0.3 kJ/mol on average (0.4% of a typical barrier), and by at most 3.", "separate_reactants": {"about": "The zero of every level is the cluster alone at 1 mol/L, and the etchant together with its waters at 1 mol/L, each in the continuum. That leaves out the coming together of F⁻ and NH₄⁺ from a dilute bath, whose free energy is −6 kJ/mol by ωB97M-V at 1 mol/L, from three waters round each. The etchant's waters are arranged as in a further search, for forms with fewer hydrogen bonds, whose softer vibrations lower the free energy. ", "cluster": {"centre": "Si3", "centre's_charge": 1.9, "centre's_neighbours": [{"atoms": "Si3–N2", "group": "NH(Si), which leaves", "length_ang": 1.697, "bond_order": 0.79, "charge": -1.2, "hydrogen_bonds_accepted": 0}, {"atoms": "Si3–O4", "group": "O(Si)", "length_ang": 1.627, "bond_order": 0.72, "charge": -1.01, "hydrogen_bonds_accepted": 0, "angle_from_the_leaving_atom": 106}, {"atoms": "Si3–O6", "group": "O(Si)", "length_ang": 1.635, "bond_order": 0.71, "charge": -1.01, "hydrogen_bonds_accepted": 0, "angle_from_the_leaving_atom": 114}, {"atoms": "Si3–O8", "group": "O(Si)", "length_ang": 1.626, "bond_order": 0.73, "charge": -1.01, "hydrogen_bonds_accepted": 0, "angle_from_the_leaving_atom": 112}], "highest_filled_eV": -9.997, "lowest_empty_eV": 0.778}, "etchant_with_its_waters": {"molecules": "F⁻ + NH₄⁺ + 3 H₂O", "highest_filled_eV": -11.274, "imaginary_modes_counted_as_real_per_cm": ["50i", "33i", "23i", "15i"]}}, "mechanism": "associative: the centre takes a new group, and the bond breaks afterwards", "lowest_path_found": [{"point": "the reactants' complex", "molecules": "Si₅H₁₃NO₃ + F⁻ + NH₄⁺ + 3 H₂O", "free_energy_at_25_C_kJ_per_mol": {"ωB97M-V": 46.2, "PBE0-D3(BJ)": 38.6, "r²SCAN-D4": 41.0, "LC-ωPBE-D3(BJ)": 46.3, "ωB97M-V in C-PCM": 41.8}, "energy_without_thermal_terms_by_ωB97M-V_kJ_per_mol": -37.0, "centre": "Si3", "centre's_charge": 1.88, "centre's_neighbours": [{"atoms": "Si3–N8", "group": "NH(Si), which leaves", "length_ang": 1.686, "bond_order": 0.82, "charge": -1.21, "hydrogen_bonds_accepted": 0}, {"atoms": "Si3–O2", "group": "O(Si)", "length_ang": 1.64, "bond_order": 0.7, "charge": -1.0, "hydrogen_bonds_accepted": 1, "angle_from_the_leaving_atom": 111}, {"atoms": "Si3–O4", "group": "O(Si)", "length_ang": 1.639, "bond_order": 0.7, "charge": -1.0, "hydrogen_bonds_accepted": 1, "angle_from_the_leaving_atom": 113}, {"atoms": "Si3–O6", "group": "O(Si)", "length_ang": 1.623, "bond_order": 0.73, "charge": -1.0, "hydrogen_bonds_accepted": 0, "angle_from_the_leaving_atom": 108}]}, {"point": "saddle 1", "what": "Between the two ends of its descents, Si3–F10 forms.", "unstable_mode_per_cm": "109i", "that_mode_mostly_changes": ["Si3–F10"], "free_energy_at_25_C_kJ_per_mol": {"ωB97M-V": 52.6, "PBE0-D3(BJ)": 55.8, "r²SCAN-D4": 50.8, "LC-ωPBE-D3(BJ)": 59.1, "ωB97M-V in C-PCM": 52.3}, "energy_without_thermal_terms_by_ωB97M-V_kJ_per_mol": -40.0, "centre": "Si3", "centre's_charge": 1.85, "centre's_neighbours": [{"atoms": "Si3–N8", "group": "NH(Si), which leaves", "length_ang": 1.719, "bond_order": 0.76, "charge": -1.17, "hydrogen_bonds_accepted": 1}, {"atoms": "Si3–O2", "group": "O(Si)", "length_ang": 1.673, "bond_order": 0.64, "charge": -1.02, "hydrogen_bonds_accepted": 0, "angle_from_the_leaving_atom": 99}, {"atoms": "Si3–O4", "group": "O(Si)", "length_ang": 1.635, "bond_order": 0.72, "charge": -1.0, "hydrogen_bonds_accepted": 0, "angle_from_the_leaving_atom": 119}, {"atoms": "Si3–O6", "group": "O(Si)", "length_ang": 1.638, "bond_order": 0.71, "charge": -1.0, "hydrogen_bonds_accepted": 0, "angle_from_the_leaving_atom": 117}, {"atoms": "Si3–F10", "group": "F", "length_ang": 2.355, "bond_order": 0.16, "charge": -0.67, "hydrogen_bonds_accepted": 2, "angle_from_the_leaving_atom": 79}]}, {"point": "intermediate 1", "what": "an adduct", "molecules": "Si₅H₁₃NO₃F⁻ + NH₄⁺ + 3 H₂O", "free_energy_at_25_C_kJ_per_mol": {"ωB97M-V": 31.9, "PBE0-D3(BJ)": 35.2, "r²SCAN-D4": 29.2, "LC-ωPBE-D3(BJ)": 38.0, "ωB97M-V in C-PCM": 27.4}, "energy_without_thermal_terms_by_ωB97M-V_kJ_per_mol": -64.3, "centre": "Si3", "centre's_charge": 1.84, "centre's_neighbours": [{"atoms": "Si3–N8", "group": "NH(Si), which leaves", "length_ang": 1.742, "bond_order": 0.73, "charge": -1.16, "hydrogen_bonds_accepted": 1}, {"atoms": "Si3–O2", "group": "O(Si)", "length_ang": 1.769, "bond_order": 0.51, "charge": -1.01, "hydrogen_bonds_accepted": 1, "angle_from_the_leaving_atom": 90}, {"atoms": "Si3–O4", "group": "O(Si)", "length_ang": 1.666, "bond_order": 0.67, "charge": -1.01, "hydrogen_bonds_accepted": 0, "angle_from_the_leaving_atom": 121}, {"atoms": "Si3–O6", "group": "O(Si)", "length_ang": 1.67, "bond_order": 0.67, "charge": -1.0, "hydrogen_bonds_accepted": 0, "angle_from_the_leaving_atom": 123}, {"atoms": "Si3–F10", "group": "F", "length_ang": 1.793, "bond_order": 0.42, "charge": -0.61, "hydrogen_bonds_accepted": 1, "angle_from_the_leaving_atom": 89}]}, {"point": "saddle 2", "what": "Between the two ends of its descents, H29 moves from N11 to N8.", "unstable_mode_per_cm": "1084i", "that_mode_mostly_changes": ["N8–H29", "N11–H29"], "free_energy_at_25_C_kJ_per_mol": {"ωB97M-V": 63.0, "PBE0-D3(BJ)": 63.0, "r²SCAN-D4": 53.8, "LC-ωPBE-D3(BJ)": 66.3, "ωB97M-V in C-PCM": 63.6}, "energy_without_thermal_terms_by_ωB97M-V_kJ_per_mol": -20.9, "centre": "Si3", "centre's_charge": 1.85, "centre's_neighbours": [{"atoms": "Si3–N8", "group": "NH(Si), which leaves", "length_ang": 1.859, "bond_order": 0.54, "charge": -1.06, "hydrogen_bonds_accepted": 1}, {"atoms": "Si3–O2", "group": "O(Si)", "length_ang": 1.675, "bond_order": 0.67, "charge": -1.0, "hydrogen_bonds_accepted": 1, "angle_from_the_leaving_atom": 91}, {"atoms": "Si3–O4", "group": "O(Si)", "length_ang": 1.668, "bond_order": 0.67, "charge": -1.01, "hydrogen_bonds_accepted": 0, "angle_from_the_leaving_atom": 88}, {"atoms": "Si3–O6", "group": "O(Si)", "length_ang": 1.68, "bond_order": 0.66, "charge": -0.99, "hydrogen_bonds_accepted": 1, "angle_from_the_leaving_atom": 94}, {"atoms": "Si3–F10", "group": "F", "length_ang": 1.766, "bond_order": 0.45, "charge": -0.61, "hydrogen_bonds_accepted": 0, "angle_from_the_leaving_atom": 177}], "other_changing_bonds": [{"atoms": "N8–H29", "length_ang": 1.324, "bond_order": 0.4}, {"atoms": "N11–H29", "length_ang": 1.283, "bond_order": 0.45}]}, {"point": "intermediate 2", "what": "an adduct", "molecules": "Si₅H₁₄NO₃F + NH₃ + 3 H₂O", "free_energy_at_25_C_kJ_per_mol": {"ωB97M-V": 34.8, "PBE0-D3(BJ)": 38.8, "r²SCAN-D4": 34.6, "LC-ωPBE-D3(BJ)": 41.5, "ωB97M-V in C-PCM": 28.1}, "energy_without_thermal_terms_by_ωB97M-V_kJ_per_mol": -48.7, "centre": "Si3", "centre's_charge": 1.88, "centre's_neighbours": [{"atoms": "Si3–N8", "group": "NH₂(Si), which leaves", "length_ang": 1.942, "bond_order": 0.44, "charge": -0.95, "hydrogen_bonds_accepted": 0}, {"atoms": "Si3–O2", "group": "O(Si)", "length_ang": 1.661, "bond_order": 0.68, "charge": -1.01, "hydrogen_bonds_accepted": 0, "angle_from_the_leaving_atom": 87}, {"atoms": "Si3–O4", "group": "O(Si)", "length_ang": 1.654, "bond_order": 0.69, "charge": -1.01, "hydrogen_bonds_accepted": 0, "angle_from_the_leaving_atom": 89}, {"atoms": "Si3–O6", "group": "O(Si)", "length_ang": 1.657, "bond_order": 0.69, "charge": -1.02, "hydrogen_bonds_accepted": 0, "angle_from_the_leaving_atom": 89}, {"atoms": "Si3–F10", "group": "F", "length_ang": 1.732, "bond_order": 0.48, "charge": -0.61, "hydrogen_bonds_accepted": 0, "angle_from_the_leaving_atom": 179}]}, {"point": "saddle 3", "what": "Between the two ends of its descents, Si3–N8 breaks.", "unstable_mode_per_cm": "149i", "that_mode_mostly_changes": ["Si3–N8"], "free_energy_at_25_C_kJ_per_mol": {"ωB97M-V": 55.7, "PBE0-D3(BJ)": 63.7, "r²SCAN-D4": 58.8, "LC-ωPBE-D3(BJ)": 66.2, "ωB97M-V in C-PCM": 52.2}, "energy_without_thermal_terms_by_ωB97M-V_kJ_per_mol": -21.8, "centre": "Si3", "centre's_charge": 1.94, "centre's_neighbours": [{"atoms": "Si3–N8", "group": "NH₂(Si), which leaves", "length_ang": 2.518, "bond_order": 0.17, "charge": -0.98, "hydrogen_bonds_accepted": 0}, {"atoms": "Si3–O2", "group": "O(Si)", "length_ang": 1.625, "bond_order": 0.72, "charge": -1.0, "hydrogen_bonds_accepted": 0, "angle_from_the_leaving_atom": 80}, {"atoms": "Si3–O4", "group": "O(Si)", "length_ang": 1.627, "bond_order": 0.72, "charge": -1.0, "hydrogen_bonds_accepted": 1, "angle_from_the_leaving_atom": 80}, {"atoms": "Si3–O6", "group": "O(Si)", "length_ang": 1.612, "bond_order": 0.75, "charge": -1.0, "hydrogen_bonds_accepted": 0, "angle_from_the_leaving_atom": 80}, {"atoms": "Si3–F10", "group": "F", "length_ang": 1.651, "bond_order": 0.57, "charge": -0.6, "hydrogen_bonds_accepted": 0, "angle_from_the_leaving_atom": 179}]}, {"point": "the products' complex", "molecules": "Si₄H₁₀O₄F⁻ + SiH₅N + NH₄⁺ + 2 H₂O", "free_energy_at_25_C_kJ_per_mol": {"ωB97M-V": 11.1, "PBE0-D3(BJ)": 15.6, "r²SCAN-D4": 7.5, "LC-ωPBE-D3(BJ)": 20.8, "ωB97M-V in C-PCM": 6.5}, "energy_without_thermal_terms_by_ωB97M-V_kJ_per_mol": -86.7, "centre": "Si3", "centre's_charge": 1.89, "centre's_neighbours": [{"atoms": "Si3–N8", "group": "NH₂(Si), which leaves", "length_ang": 3.967, "bond_order": 0, "charge": -1.02, "hydrogen_bonds_accepted": 1}, {"atoms": "Si3–O2", "group": "O(Si)", "length_ang": 1.778, "bond_order": 0.52, "charge": -1.01, "hydrogen_bonds_accepted": 1}, {"atoms": "Si3–O4", "group": "O(Si)", "length_ang": 1.67, "bond_order": 0.67, "charge": -1.01, "hydrogen_bonds_accepted": 0}, {"atoms": "Si3–O6", "group": "O(Si)", "length_ang": 1.67, "bond_order": 0.66, "charge": -1.01, "hydrogen_bonds_accepted": 0}, {"atoms": "Si3–F10", "group": "F", "length_ang": 1.736, "bond_order": 0.47, "charge": -0.63, "hydrogen_bonds_accepted": 1}, {"atoms": "Si3–O12", "group": "OH", "length_ang": 1.686, "bond_order": 0.69, "charge": -0.88, "hydrogen_bonds_accepted": 1}]}], "barrier": {"at_25_C_kJ_per_mol": {"ωB97M-V": 63.0, "PBE0-D3(BJ)": 63.7, "r²SCAN-D4": 58.8, "LC-ωPBE-D3(BJ)": 66.3, "ωB97M-V in C-PCM": 63.6}, "range_over_the_methods_kJ_per_mol": 7.5, "that_range_as_percent_of_ωB97M-V's_barrier": 12, "by_ωB97M-V_it_runs": "from the separate reactants to saddle 2", "its_parts_by_ωB97M-V_kJ_per_mol": {"energy_in_a_vacuum": -103.9, "the_continuum": 83.1, "zero_point_energy": 10.6, "thermal_enthalpy": -9.2, "minus_T_times_entropy": 82.5}, "the_same_rise_by_the_structures'_B3LYP-D4_kJ_per_mol": 79.8}, "rates": [{"celsius": 25, "barrier_by_ωB97M-V_kJ_per_mol": 63.0, "log10_of_the_rate_per_second_with_1_mol_per_L_of_etchant_with_its_parts_together": {"ωB97M-V": 1.8, "PBE0-D3(BJ)": 1.6, "r²SCAN-D4": 2.5, "LC-ωPBE-D3(BJ)": 1.2, "ωB97M-V in C-PCM": 1.6}}, {"celsius": 80, "barrier_by_ωB97M-V_kJ_per_mol": 76.4, "log10_of_the_rate_per_second_with_1_mol_per_L_of_etchant_with_its_parts_together": {"ωB97M-V": 1.6, "PBE0-D3(BJ)": 1.6, "r²SCAN-D4": 2.4, "LC-ωPBE-D3(BJ)": 1.1, "ωB97M-V in C-PCM": 1.5}}], "net_reaction": {"about": "That bond's reaction with the neutral reagent, between separate molecules in the continuum with no explicit water, each at 1 mol/L but for water, which is pure. Against eight measured equilibria, ωB97M-V's net reactions are 28 kJ/mol (109%) too favourable for the four in which HF replaces a borate's OH, and 6 (47%) off on average for the rest. Against the NBS tables (Wagman et al., J. Phys. Chem. Ref. Data 11, Suppl. 2, 1982), ωB97M-V in SMD hydrates a lone HF 14 kJ/mol (43%) too weakly, and a water 4 kJ/mol (16%) too strongly, which by itself makes the side with HF too high.", "smiles": "F + [SiH3]N[Si](O[SiH3])(O[SiH3])O[SiH3] >> F[Si](O[SiH3])(O[SiH3])O[SiH3] + N[SiH3]", "free_energy_at_25_C_kJ_per_mol": {"ωB97M-V": -66.6, "PBE0-D3(BJ)": -61.6, "r²SCAN-D4": -71.6, "LC-ωPBE-D3(BJ)": -59.2, "CCSD(T)": -68.1, "ωB97M-V in C-PCM": -69.0}, "energy_without_thermal_terms_by_ωB97M-V_kJ_per_mol": -57.2}, "other_saddles_or_held_points": {"about": "These are the structures' own B3LYP-D4 energies, with no thermal terms, above the reactants' complex. None is on the paths above.", "list": [{"between": ["the products' complex", "an adduct"], "is_a_saddle": true, "energy_kJ_per_mol": 24.9, "changing_bonds_ang": ["Si–N 2.78"]}, {"between": ["the reactants' complex", "an adduct"], "is_a_saddle": true, "energy_kJ_per_mol": 28.8, "changing_bonds_ang": ["Si–O 2.30"]}, {"between": ["an adduct", "an adduct"], "is_a_saddle": true, "energy_kJ_per_mol": 43.1, "changing_bonds_ang": ["Si–F 2.69"]}, {"between": ["an adduct", "an adduct"], "is_a_saddle": true, "energy_kJ_per_mol": 49.9, "changing_bonds_ang": ["Si–O 1.90", "F–H 1.13", "O–H 1.22"]}, {"between": ["an adduct", "an adduct"], "is_a_saddle": true, "energy_kJ_per_mol": 53.4, "changing_bonds_ang": ["N–H 1.40", "F–H 1.33", "O–H 1.07", "O–H 1.15"]}]}, "starts_in_the_search": 9259, "series": ["Si–NHSiH₃, with NH₂ or OSiH₃ on the centre, in which what changes is the number of OSiH₃ groups on the centre", "Si(OSiH₃)₃–NHSiH₃ with each etchant"], "structures_ang": {"the separate cluster": ["Si -1.515 -2.627 -0.269", "N -1.395 -1.097 0.542", "Si -0.470 0.241 0.056", "O 0.039 -0.096 -1.452", "Si 1.338 -0.160 -2.464", "O 0.831 0.514 1.007", "Si 1.923 -0.288 1.950", "O -1.337 1.615 0.076", "Si -1.200 3.212 0.478", "H -2.203 -3.566 0.648", "H -2.288 -2.540 -1.535", "H -0.168 -3.153 -0.604", "H -1.940 -1.002 1.400", "H 2.587 -0.250 -1.671", "H 1.365 1.059 -3.306", "H 1.194 -1.359 -3.321", "H 3.128 0.563 2.068", "H 1.342 -0.527 3.292", "H 2.277 -1.586 1.326", "H -1.020 3.349 1.943", "H -0.039 3.812 -0.222", "H -2.448 3.885 0.057"], "the reactants' complex": ["Si 1.453 -0.802 2.150", "O 0.335 -0.662 0.929", "Si 0.308 -0.717 -0.709", "O 1.711 -0.022 -1.193", "Si 2.961 -0.357 -2.231", "O 0.289 -2.258 -1.218", "Si 0.210 -3.862 -0.842", "N -1.065 0.049 -1.317", "Si -2.332 -0.658 -2.263", "F -1.893 2.712 1.756", "N -2.348 0.182 1.840", "O 1.657 2.721 -0.139", "O 0.621 2.868 2.406", "O -1.108 2.962 -0.765", "H 0.757 -0.459 3.409", "H 2.583 0.122 1.910", "H 1.949 -2.198 2.198", "H 3.883 0.798 -2.184", "H 2.436 -0.542 -3.604", "H 3.656 -1.589 -1.791", "H 1.531 -4.480 -1.095", "H -0.816 -4.491 -1.704", "H -0.156 -4.022 0.585", "H -1.133 1.069 -1.168", "H -3.403 0.357 -2.403", "H -1.881 -1.068 -3.619", "H -2.881 -1.866 -1.596", "H -2.201 1.251 1.815", "H -0.132 2.961 -0.651", "H -2.595 -0.120 2.788", "H -3.102 -0.090 1.201", "H 1.801 1.803 -0.428", "H 1.399 2.663 0.811", "H 0.785 2.320 3.187", "H -1.473 -0.279 1.549", "H -1.450 2.906 0.163", "H -0.357 2.794 2.223"], "saddle 1": ["Si 2.772 -0.639 2.629", "O 1.436 -0.856 1.700", "Si 0.386 0.105 0.823", "O 0.882 1.598 1.271", "Si 0.229 3.100 1.460", "O 0.777 -0.293 -0.717", "Si 1.765 -1.405 -1.422", "N -1.101 -0.500 1.437", "Si -1.241 -1.294 2.982", "F -1.150 1.446 -0.356", "N -2.188 -0.279 -2.093", "O -1.831 -2.632 -0.447", "O 0.088 2.462 -2.423", "O -0.451 0.502 -4.250", "H 3.249 -1.978 3.051", "H 2.458 0.169 3.833", "H 3.845 0.041 1.861", "H 0.245 3.881 0.205", "H 1.105 3.793 2.440", "H -1.139 3.040 2.024", "H 1.688 -1.203 -2.887", "H 1.317 -2.781 -1.092", "H 3.167 -1.227 -0.974", "H -1.921 0.030 1.141", "H -0.707 -2.676 2.922", "H -0.538 -0.574 4.073", "H -2.688 -1.351 3.306", "H -2.071 -1.226 -1.685", "H -1.612 -0.171 -2.952", "H -3.174 -0.124 -2.319", "H -1.855 0.431 -1.386", "H -1.072 -3.213 -0.611", "H -1.517 -1.996 0.236", "H -0.339 2.099 -1.599", "H 1.023 2.574 -2.196", "H -0.154 1.227 -3.642", "H 0.319 -0.079 -4.340"], "intermediate 1": ["Si 2.967 -0.576 -1.506", "O 1.610 -0.583 -0.584", "Si 0.032 0.150 -0.904", "O 0.220 1.185 0.389", "Si -0.473 2.539 0.992", "O 0.545 0.718 -2.388", "Si -0.128 1.570 -3.619", "N -0.730 -1.404 -0.707", "Si 0.117 -2.912 -0.578", "F -1.583 0.860 -1.223", "N 2.054 -0.424 2.176", "O -3.822 0.519 0.288", "O -0.333 -0.245 3.630", "O -2.167 -1.118 1.845", "H 2.771 -1.216 -2.829", "H 3.500 0.795 -1.712", "H 3.990 -1.356 -0.761", "H -0.629 3.580 -0.055", "H 0.426 3.061 2.051", "H -1.799 2.266 1.598", "H -1.280 0.852 -4.220", "H 0.921 1.731 -4.656", "H -0.570 2.917 -3.180", "H -1.696 -1.471 -1.028", "H 1.072 -3.191 -1.681", "H -0.924 -3.976 -0.619", "H 0.842 -3.047 0.709", "H 1.867 -0.504 1.148", "H 2.571 -1.246 2.502", "H 1.151 -0.339 2.706", "H 2.621 0.413 2.346", "H -4.049 1.386 0.657", "H -3.050 0.690 -0.295", "H -0.548 0.644 3.949", "H -1.068 -0.492 3.009", "H -2.848 -0.509 1.481", "H -1.584 -1.266 1.067"], "saddle 2": ["Si -1.374 2.464 -1.687", "O -0.698 1.390 -0.623", "Si -0.400 -0.253 -0.750", "O -1.607 -1.390 -0.578", "Si -2.633 -2.178 -1.597", "O 1.164 -0.718 -1.153", "Si 1.839 -0.968 -2.651", "N -0.094 -0.383 1.079", "Si -0.094 -1.987 1.810", "F -0.780 -0.160 -2.472", "N -2.037 1.007 2.119", "O 0.813 2.947 1.278", "O 3.097 -0.962 0.844", "O 2.833 1.323 2.345", "H -1.531 3.733 -0.937", "H -2.708 2.005 -2.138", "H -0.499 2.708 -2.857", "H -3.573 -1.238 -2.255", "H -1.894 -2.942 -2.629", "H -3.411 -3.127 -0.764", "H 3.238 -1.383 -2.382", "H 1.153 -2.054 -3.386", "H 1.859 0.271 -3.461", "H 0.731 0.151 1.364", "H -1.473 -2.330 2.227", "H 0.764 -1.939 3.019", "H 0.422 -3.034 0.899", "H -1.740 1.985 2.183", "H -1.084 0.305 1.625", "H -2.866 0.970 1.520", "H -2.308 0.694 3.055", "H 0.305 2.381 0.665", "H 1.520 2.362 1.632", "H 3.954 -1.083 0.408", "H 2.444 -0.890 0.113", "H 2.994 0.515 1.797", "H 3.673 1.806 2.334"], "intermediate 2": ["Si 1.377 1.393 2.798", "O 0.961 1.028 1.246", "Si 0.909 -0.355 0.329", "O -0.511 -1.171 0.101", "Si -1.276 -2.449 0.797", "O 2.258 -0.853 -0.496", "Si 3.541 -1.825 -0.152", "N 0.451 0.773 -1.184", "Si 1.436 2.251 -1.411", "F 1.320 -1.330 1.701", "N -2.541 1.246 1.919", "O -2.347 1.377 -0.781", "O -2.718 -0.710 -2.515", "O -0.128 -1.098 -3.402", "H 0.461 0.744 3.766", "H 2.773 0.985 3.088", "H 1.262 2.864 2.937", "H -0.438 -3.672 0.752", "H -1.640 -2.152 2.204", "H -2.517 -2.685 0.019", "H 3.107 -3.220 0.105", "H 4.299 -1.322 1.019", "H 4.425 -1.808 -1.342", "H 0.442 0.174 -2.030", "H 1.451 2.566 -2.858", "H 0.788 3.349 -0.666", "H 2.813 2.018 -0.938", "H -0.543 1.053 -1.061", "H -2.045 0.443 2.310", "H -2.121 2.080 2.337", "H -3.501 1.197 2.269", "H -2.729 2.226 -1.047", "H -2.450 1.327 0.229", "H -2.636 0.020 -1.853", "H -3.041 -1.471 -2.008", "H 0.172 -1.964 -3.090", "H -1.066 -1.030 -3.095"], "saddle 3": ["Si 1.902 1.796 2.486", "O 1.114 0.906 1.334", "Si 0.929 -0.633 0.845", "O 1.984 -1.231 -0.239", "Si 3.498 -1.010 -0.870", "O -0.573 -1.213 0.751", "Si -1.691 -2.195 1.464", "N 0.146 0.565 -1.226", "Si 0.839 2.158 -1.408", "F 1.467 -1.406 2.201", "N -2.145 1.692 1.409", "O -3.013 0.641 -0.944", "O -2.351 -1.817 -1.987", "O 0.237 -2.834 -2.161", "H 3.309 1.346 2.594", "H 1.850 3.209 2.053", "H 1.220 1.641 3.791", "H 4.248 -0.049 -0.030", "H 4.183 -2.322 -0.892", "H 3.367 -0.486 -2.249", "H -1.473 -2.226 2.930", "H -1.566 -3.563 0.913", "H -3.033 -1.650 1.174", "H 0.375 -0.088 -1.978", "H 0.669 2.704 -2.782", "H 0.172 3.072 -0.456", "H 2.294 2.089 -1.131", "H -0.876 0.568 -1.141", "H -1.127 1.611 1.449", "H -2.370 2.680 1.541", "H -2.513 1.196 2.224", "H -2.717 1.051 -0.065", "H -3.129 1.384 -1.554", "H -2.569 -0.922 -1.630", "H -2.802 -1.865 -2.842", "H 0.796 -2.383 -1.508", "H -0.650 -2.418 -2.066"], "the products' complex": ["Si 3.131 0.203 2.025", "O 1.740 0.447 1.190", "Si 1.192 -0.316 -0.320", "O -0.201 -0.889 0.402", "Si -0.634 -1.124 1.970", "O 2.542 -1.298 -0.333", "Si 3.089 -2.525 -1.278", "N -2.266 -0.822 -2.197", "Si -3.387 -1.256 -0.944", "F 0.659 -1.005 -1.822", "N -1.428 1.925 -1.875", "O 1.195 1.175 -1.109", "O 0.331 2.687 1.886", "O -2.173 2.540 0.785", "H 4.339 0.541 1.228", "H 3.089 1.116 3.198", "H 3.269 -1.184 2.534", "H -1.068 0.134 2.623", "H 0.466 -1.728 2.761", "H -1.777 -2.068 1.972", "H 4.343 -3.020 -0.660", "H 3.389 -2.064 -2.657", "H 2.114 -3.643 -1.339", "H -1.280 -1.060 -2.044", "H -3.224 -2.637 -0.418", "H -3.249 -0.316 0.196", "H -4.750 -1.126 -1.517", "H -1.867 1.001 -2.119", "H -1.792 2.239 -0.946", "H 0.837 1.861 1.687", "H -1.621 2.624 -2.597", "H 1.518 1.895 -0.549", "H -0.405 1.770 -1.771", "H 0.290 2.730 2.853", "H -2.531 -1.096 -3.145", "H -2.595 1.729 1.109", "H -1.285 2.559 1.223"]}, "run_times": ["search by a learned potential (OrbMol-v2) plus a model of solvation (37 atoms): 1,593 s on 32 vCPUs (AMD EPYC).", "convergence of saddles, with the descents to their ends, by B3LYP-D4 in C-PCM water, in PySCF, 8 runs (37 atoms): 494 to 2,084 s each on 16 vCPUs (AMD EPYC, Intel Xeon).", "relaxation of the lowest candidates by B3LYP-D4 in C-PCM water, in PySCF, 5 runs (37 atoms): 199 to 1,280 s each on 16 vCPUs (AMD EPYC).", "vibrations by B3LYP-D4 in C-PCM water, in PySCF, 14 runs (37 atoms): 764 to 1,802 s each on 32 vCPUs (AMD EPYC, Intel Xeon).", "def2-TZVPD single points in PySCF, in four functionals in SMD water, and in ωB97M-V also in C-PCM and a vacuum, 10 runs (37 atoms): 951 to 1,696 s each on 8 vCPUs (AMD EPYC, Intel Xeon).", "search by a learned potential (OrbMol-v2) plus a model of solvation, 3 runs (15 to 22 atoms): 192 to 442 s each on 16 vCPUs (AMD EPYC).", "relaxation of the lowest candidates by B3LYP-D4 in C-PCM water, in PySCF, 2 runs (17 to 22 atoms): 213 to 299 s each on 8 vCPUs (AMD EPYC).", "vibrations by B3LYP-D4 in C-PCM water, in PySCF, 2 runs (17 to 22 atoms): 227 to 541 s each on 16 vCPUs (AMD EPYC).", "relaxation of the lowest candidates by B3LYP-D4 in C-PCM water, in PySCF, 3 runs (2 to 15 atoms): 12 to 152 s each on 4 vCPUs (AMD EPYC).", "vibrations by B3LYP-D4 in C-PCM water, in PySCF, 3 runs (2 to 15 atoms): 7 to 250 s each on 4 vCPUs (AMD EPYC).", "search by a learned potential (OrbMol-v2) plus a model of solvation, 2 runs (2 to 7 atoms): 11 to 22 s each on 4 vCPUs (AMD EPYC).", "def2-TZVPD single points in PySCF, in four functionals in SMD water, and in ωB97M-V also in C-PCM and a vacuum, 5 runs (2 to 22 atoms): 11 to 565 s each on 4 vCPUs (AMD EPYC, Intel Xeon)."]}